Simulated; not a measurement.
{"property": "XPS core-level shifts at a defect", "host": "zinc-blende GaAs", "formula": "GaAs", "space_group": "F-43m", "defect": "C on a site of As", "symbol": "C_As(-1)", "charge": -1, "series": ["Core-level shifts of the host's atoms around a guest on a site of As in zinc-blende GaAs"], "method": "Every value is calculated by DFT, and not measured, in the plane-wave PAW program VASP 6.6.1. The cell has 216 sites, on a lattice from r²SCAN in our DFT code, with one mean-value k-point, a cutoff of 410 eV, a finer grid for the density than usual and the PAW files As_GW, C and Ga_GW. The Ga that gets a hole has Ga_d_GW instead, whose d shell is in the valence, both with the hole and without, but not in the relaxation or the table of atoms. The start is the lowest state of this charge in an earlier search of many sites, shapes and spins, in r²SCAN and HSE06. Its relaxation is in the meta-GGA r²SCAN, as a closed shell. That state's bonds, charges and core levels are used to choose at most three atoms, within 5.5 Å of the defect. On that structure, r²SCAN, the screened hybrid HSE06 and the GGA PBEsol give each one's binding energy as the difference of two total energies (ΔSCF), without and with a whole core hole. Its electron leaves the cell, the valence electrons relax, and the atoms and the other core electrons are held. The hole has no spin, and there is no spin–orbit coupling. Such an energy holds a constant of the PAW file, so only its shift is given, from a reference in the same supercell. Our own code aligns each cell with the perfect one by its far atoms' core levels, and takes out the potential of a charged defect's images, as Kumagai and Oba's point charges (Phys. Rev. B 89, 195205) in the crystal's calculated static permittivity. Bader charges are from critic2, with the smooth valence density summed in the whole density's basins, so they can differ from all-electron ones. The warm-ups start from neutral atoms' density, which in a charged cell draws a harmless warning from VASP's mixer (BRMIX).", "definitions": "A positive shift is to a higher binding energy. It's that between two peaks of one sample, with one Fermi level, in the limit of few defects. A defect that moves the Fermi level also moves all the peaks together, which isn't counted. A charged defect's own potential is counted, with no screening by free carriers or by a nearby defect of the other sign. The initial-state part is from the Kohn–Sham core level in the ground state, and the screening part is the rest, which is negative where the electrons screen the hole better than at the reference. The final state is the one that an SCF with a closed shell reached, and there are no satellites, widths or intensities. Few atoms lie beside a dilute defect, so a shift doesn't show that its peak could be seen. A small v is a vacancy.", "lab_check": "This method missed its lab check, whose mark was a mean miss of 25%. On 36 shifts of a host's atom with one or two known bonds changed, r²SCAN's mean miss was 0.63 eV, or 56% of the measured shifts' mean size (59% in HSE06 and 52% in PBEsol). Of the 34 that were measured at 0.3 eV or more, it gave 33 the right sign and 1 almost no shift, but it gave the smaller shift of Si–H in silicon the wrong sign. All are lines of O, C, Si, Ge or As, so no metal's line was checked, and none was measured at a lone defect in a bulk crystal. They are of the same bond at a surface, at an interface or in a film, where its strain, screening and charge differ. Our shift was too large in 13 of the 14 where our defect was charged (mostly O–H), and too small in 15 of the 22 where it was neutral. On 6 shifts between two forms of a guest, mostly in heavily doped or implanted samples, r²SCAN's mean miss was 2.55 eV (89%), with every sign right. Most of that miss is from two shifts in SiO₂ between forms of opposite charge, which it made about 2.5 times too large.", "known_error": "In our tests in r²SCAN, a cell about twice as large moved 35 shifts at 16 charged defects by a mean 0.02 eV (1.5% of their mean size) and at most 0.08, and 12 shifts at 6 neutral ones by a mean 0.04 eV (6%) and at most 0.15, at a deep defect in silicon. A cutoff of 600 eV with harder PAW files for the light elements moved 20 shifts by a mean 0.01 eV (0.7%). Like atoms' core levels in the perfect cells differ by up to 0.04 eV, and mostly by under 0.01, so a shift of under 0.1 eV means little. Searching 61 defects again, with three times the random moves, found a lower state at 7 of their 183 stable charges (4%).", "notes": ["C's own line isn't given, as this defect is the reference for C's other forms in this crystal.", "With one k-point, atoms that should be alike beside a deep defect in silicon can differ in their places and shifts, and the most shifted of them is the one given. This host's narrow gap probably gives it the same error.", "This PAW file for As freezes the shallow 3d shell that holds the hole, which can put its shifts off, above all beside O or F. "], "lines": [{"line": "Ga 2p", "atom": "Ga3", "which": "the Ga whose bonds the defect changes most, or one of several such, which is on or near a site of its own, 2.0 Å from the nearest part of the defect", "neighbours_in_r²SCAN": "1 C at 2.05 Å and 3 As at 2.52 Å", "Bader_charge_in_r²SCAN_e": 0.82, "against": "the line of Ga in the perfect crystal", "shift_eV": {"r²SCAN": -0.32, "HSE06": -0.32, "PBEsol": -0.3}, "agreement_between_methods": "The three methods agree on the sign. They span 0.02 eV, or 6% of their mean size.", "parts_in_r²SCAN_eV": {"initial_state": -0.4, "screening": 0.08}, "alignment_and_images_included_in_r²SCAN_eV": -0.2, "reference_sites_in_r²SCAN": [{"neighbours": "4 As at 2.45 Å", "Bader_charge_e": 0.67}]}, {"line": "As 3d", "atom": "As16", "which": "of the As at and around the defect, the one with the largest initial-state shift, which is on or near a site of its own, 3.9 Å from the nearest part of the defect", "neighbours_in_r²SCAN": "4 Ga at 2.45 to 2.52 Å", "Bader_charge_in_r²SCAN_e": -0.68, "against": "the line of As in the perfect crystal", "shift_eV": {"r²SCAN": -0.29, "HSE06": -0.3, "PBEsol": -0.27}, "agreement_between_methods": "The three methods agree on the sign. They span 0.03 eV, or 10% of their mean size.", "parts_in_r²SCAN_eV": {"initial_state": -0.28, "screening": -0.01}, "alignment_and_images_included_in_r²SCAN_eV": -0.19, "reference_sites_in_r²SCAN": [{"neighbours": "4 Ga at 2.45 Å", "Bader_charge_e": -0.67}]}], "structure_in_r²SCAN": {"shape": "One C lies on a 4-fold site of As, with 4 Ga at 2.05 Å.", "largest_force_eV_per_Å": 0.02, "triplet_above_the_closed_shell_at_this_structure_and_k_point_eV": 1.52, "nearest_and_most_shifted_atoms": {"columns": "atom, x, y and z (Å from the defect's middle), Bader charge (e), and initial-state shift (eV; As 3d and Ga 2p) from its own site in the perfect crystal, or for one of the defect's own atoms from its reference. The initial-state shifts of Ga are rough here, with the d shell frozen, which has moved them by up to 0.6 eV, or more than their size", "rows": ["C1 0.000 0.000 0.000 -1.24 –", "Ga2 -1.179 -1.183 -1.180 +0.82 -0.31", "Ga3 1.183 1.180 -1.179 +0.82 -0.31", "Ga4 -1.180 1.180 1.183 +0.82 -0.31", "Ga5 1.182 -1.181 1.182 +0.82 -0.31", "As6 0.017 2.759 -2.759 -0.68 -0.28", "As7 -2.759 2.760 0.017 -0.68 -0.28", "As8 -2.759 -0.017 -2.759 -0.68 -0.28", "As9 2.761 0.013 -2.760 -0.68 -0.28", "As10 -2.760 0.013 2.761 -0.68 -0.28", "As11 -2.760 -2.761 -0.013 -0.68 -0.28", "As12 -0.013 2.760 2.761 -0.68 -0.28", "As13 -0.013 -2.761 -2.760 -0.68 -0.28", "As14 2.762 2.760 -0.013 -0.68 -0.28", "As15 2.761 -2.761 0.014 -0.68 -0.28", "As16 0.014 -2.761 2.761 -0.68 -0.28", "As17 2.762 -0.014 2.761 -0.68 -0.28"]}, "primitive_cell_Å": ["2.8340 -2.8341 0.0000", "-2.8340 0.0000 -2.8340", "2.8340 2.8341 0.0000"], "supercell_matrix": [[3, 6, 3], [3, 0, 3], [3, 0, -3]], "nearest_image_Å": 17}, "run_times": ["r²SCAN relaxation in VASP, with core levels and a triplet's single point (216 atoms): 997 s on 16 vCPUs (AMD EPYC).", "r²SCAN relaxation of the perfect cell in VASP, with core levels (216 atoms): 655 s on 16 vCPUs (AMD EPYC).", "r²SCAN single point in VASP, and its Bader charges in critic2, 2 runs (216 atoms): 688 to 976 s each on 16 vCPUs (AMD EPYC).", "r²SCAN single points without a core hole and with each, in VASP, from a semilocal warm-up, 4 runs (216 atoms): 730 to 1,828 s each on 16 vCPUs (AMD EPYC).", "HSE06 single point without a core hole, in VASP, from a semilocal warm-up, 4 runs (216 atoms): 1,531 to 2,547 s each on 16 vCPUs (AMD EPYC, Intel Xeon).", "HSE06 single point with a core hole, in VASP, from a semilocal warm-up, 4 runs (216 atoms): 1,613 to 2,548 s each on 16 vCPUs (AMD EPYC, Intel Xeon).", "PBEsol single points without a core hole and with each, in VASP, from a semilocal warm-up, 4 runs (216 atoms): 470 to 630 s each on 16 vCPUs (AMD EPYC, Intel Xeon).", "PBEsol single point without a core hole, in VASP, from a semilocal warm-up (216 atoms): 140 s on 16 vCPUs (Intel Xeon)."]}